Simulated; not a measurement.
{"material": "amorphous Hf₅₅La₃₉Zr₆ oxide", "family": "amorphous high-κ oxides", "design": {"base": "Hf", "second": "Zr", "second_percent": 6, "third": "La", "third_percent": 39, "fourth": null, "fourth_percent": 0, "nitrogen": 0}, "nominal_atomic_percent": {"Hf": 19.61, "La": 13.9, "O": 64.35, "Zr": 2.14}, "method": "One cell of this glass, which learned potentials quenched from the melt and DFT then relaxed. One cell's values scatter about the glass's. Springs kept the hot anions from pairing. So fast a quench leaves more disorder than a real glass has, and the composition may really crystallise or unmix. VASP then calculated the cells in r²SCAN+rVV10 at one k-point, without spin. A cell counts as relaxed if no force is over 0.15 eV/Å. A learned potential proposes how the ions follow a strain or a field, and directions in which it slides are pinned. That can leave one cell's modulus a fifth too high. The moduli are Voigt's averages, an upper bound. Neighbours are counted within 1.32 times the cation's usual distance to its three nearest anions, and their means are over the cations. The mean bond length averages each kind of bond's median. The formation energy is from the elements' crystals and molecules, whose runs had their own cutoff and k-meshes, with no correction. The electrons' responses are plain r²SCAN's. The spectrum is of independent electrons on a finer mesh, with the empty bands raised by HSE06's shift. Tauc's line is fitted where α is 30,000 to 200,000 per cm, and no gap is given where it ends well below the cells' lowest transitions. The index is at 633 nm, from ε∞ in a finite field, with that spectrum's dispersion.", "check_against_measurements": {"summary": "Against measurements on dense films and bulk glasses of oxides and oxynitrides, this method's mean error, and its root-mean-square error in a change, were: density 1% low and 5% (45 cases); Young's modulus 18% low and 21% (29 cases); index 1% high and 3% (34 cases); dielectric constant κ 3% low and 37% (76 cases); Tauc gap 13% low and 23% (31 cases, and 1 with no value). Over amorphous materials of all sorts, they were 1% high and 2% for 50 bond lengths, and 1% high and 13% for 53 coordination numbers. No formation energy or thermal conductivity was compared.", "properties": {"density": {"bar": "met", "least_change_taken_as_resolved": "12%"}, "Young's modulus": {"bar": "missed, with an error in a change of 21% (23% among films), against a bar of 11% and 64% for predicting no change", "least_change_taken_as_resolved": "26%"}, "refractive index": {"bar": "missed, with an error in a change of 4.1% among films, against a bar of 3.5% and 19% for predicting no change", "least_change_taken_as_resolved": "7%"}, "dielectric constant κ": {"bar": "missed, with an error in a change of 37% (45% among films), against a bar of 15% and 90% for predicting no change", "least_change_taken_as_resolved": "57%"}, "Tauc gap": {"bar": "missed, with an error in a change of 23%, against a bar of 9% and 39% for predicting no change", "least_change_taken_as_resolved": "26%"}, "mean bond length": {"bar": "missed, with an error in a change of 2.7% among films, against a bar of 2% and 22% for predicting no change", "least_change_taken_as_resolved": "4%"}, "mean coordination number": {"bar": "missed, with an error in a change of 13% (15% among films), against a bar of 10% and 69% for predicting no change", "least_change_taken_as_resolved": "17%"}}}, "known_limit": "In the comparison with measurements, five of nine films with much La or Zr had a calculated κ of 1.6 to 1.8 times the measured one, though two of LaLuO₃ had a third too little. So a rise in κ that comes from adding either may not be real.", "atoms_in_the_cell": {"Hf": 20, "La": 14, "O": 65, "Zr": 2}, "density_g_per_cm3": 8.152, "youngs_modulus_gpa": 136.377, "mean_coordination": 7.056, "mean_bond_length_angstrom": 2.306, "formation_energy_ev_per_atom": -3.798, "static_dielectric_constant": 25.062, "refractive_index": 2.102, "tauc_gap_ev": 5.365, "bulk_modulus_gpa": 129.834, "shear_modulus_gpa": 51.465, "electronic_dielectric_constant": 4.291, "hse06_gap_between_levels_at_gamma_ev": 5.043, "failures": [], "structure_from_the_learned_potential": {"cubic_cell_side_angstrom": 11.147, "positions_angstrom": {"Hf": [[3.349, 8.333, 10.471], [7.887, 10.757, 5.564], [9.471, 2.065, 11.126], [9.371, 8.61, 8.331], [4.719, 1.928, 9.78], [10.308, 0.709, 7.64], [3.947, 6.525, 4.864], [6.984, 4.268, 10.382], [0.85, 1.893, 2.265], [7.373, 2.092, 7.921], [7.022, 5.642, 3.43], [0.83, 6.491, 10.055], [0.601, 11.022, 4.638], [2.46, 1.527, 7.273], [6.593, 7.291, 9.625], [8.79, 7.639, 0.817], [1.013, 3.34, 9.896], [3.863, 0.268, 1.83], [4.558, 10.22, 7.718], [8.9, 10.338, 2.491]], "La": [[1.415, 8.08, 6.914], [9.894, 7.354, 4.417], [9.704, 5.06, 7.749], [1.377, 8.442, 2.268], [1.137, 10.823, 10.106], [6.707, 2.065, 1.931], [7.126, 10.655, 10.456], [3.421, 4.609, 1.426], [10.479, 4.859, 1.758], [9.168, 2.556, 4.603], [1.197, 4.577, 4.783], [6.685, 7.62, 6.259], [5.056, 2.798, 5.178], [3.741, 4.966, 8.01]], "O": [[8.569, 6.377, 2.418], [8.299, 0.12, 7.679], [6.855, 3.675, 3.732], [10.98, 6.336, 6.12], [2.522, 6.171, 6.184], [4.833, 1.489, 3.269], [0.787, 1.822, 8.465], [0.476, 1.765, 0.111], [7.364, 2.005, 10.043], [9.909, 0.282, 5.564], [5.221, 0.689, 0.35], [10.072, 2.487, 1.989], [3.306, 7.166, 1.113], [8.021, 6.931, 8.158], [7.67, 6.176, 10.934], [9.406, 2.543, 7.14], [1.137, 0.222, 6.573], [8.376, 8.672, 10.09], [5.189, 5.596, 6.132], [3.822, 8.646, 6.133], [5.363, 2.852, 8.079], [5.813, 7.274, 3.995], [3.831, 0.353, 6.187], [5.077, 9.907, 2.751], [10.959, 11.09, 2.717], [0.664, 1.961, 4.329], [3.303, 0.644, 8.878], [5.371, 8.337, 11.057], [10.139, 3.685, 10.094], [0.676, 6.49, 3.119], [2.533, 10.829, 3.573], [10.767, 7.225, 8.582], [5.286, 3.418, 0.042], [2.952, 10.023, 0.604], [7.706, 4.06, 8.508], [7.984, 6.098, 5.14], [5.977, 10.047, 5.791], [1.371, 3.805, 2.505], [3.044, 3.129, 9.517], [10.954, 9.887, 8.249], [10.101, 8.702, 1.976], [5.797, 0.384, 8.678], [5.805, 8.716, 8.369], [7.973, 0.68, 3.661], [8.1, 3.624, 0.796], [7.011, 1.689, 5.945], [2.899, 3.206, 6.335], [0.892, 4.885, 8.593], [2.774, 6.747, 9.354], [3.456, 8.115, 3.563], [1.265, 8.402, 10.76], [9.865, 0.619, 9.721], [10.112, 4.485, 4.11], [8.367, 0.558, 0.988], [10.428, 6.639, 0.185], [8.685, 8.929, 6.523], [7.553, 9.152, 1.426], [0.645, 9.007, 4.838], [5.552, 5.661, 9.447], [8.372, 9.347, 4.136], [3.012, 9.359, 8.737], [3.605, 4.904, 3.804], [5.64, 5.926, 1.882], [1.413, 4.884, 0.08], [2.712, 1.79, 1.385]], "Zr": [[5.035, 7.875, 2.03], [4.171, 9.953, 4.589]]}}, "structure_relaxed_by_dft": {"cubic_cell_side_angstrom": 11.112, "positions_angstrom": {"Hf": [[3.341, 8.283, 10.437], [7.85, 10.738, 5.564], [9.398, 2.048, 11.093], [9.351, 8.597, 8.339], [4.69, 1.914, 9.755], [10.275, 0.702, 7.628], [3.958, 6.551, 4.846], [6.932, 4.258, 10.351], [0.825, 1.842, 2.246], [7.347, 2.095, 7.891], [7.031, 5.625, 3.443], [0.815, 6.446, 10.018], [0.584, 10.99, 4.64], [2.465, 1.542, 7.298], [6.573, 7.271, 9.596], [8.756, 7.577, 0.824], [0.98, 3.313, 9.877], [3.834, 0.279, 1.8], [4.558, 10.187, 7.676], [8.815, 10.261, 2.498]], "La": [[1.427, 8.058, 6.923], [9.901, 7.319, 4.395], [9.646, 5.063, 7.665], [1.402, 8.422, 2.248], [1.17, 10.793, 10.1], [6.683, 2.052, 1.936], [7.087, 10.615, 10.374], [3.447, 4.64, 1.43], [10.47, 4.816, 1.753], [9.154, 2.536, 4.582], [1.231, 4.54, 4.762], [6.701, 7.621, 6.232], [5.016, 2.836, 5.154], [3.717, 4.95, 7.973]], "O": [[8.585, 6.318, 2.423], [8.252, 0.127, 7.67], [6.845, 3.662, 3.735], [10.982, 6.323, 6.103], [2.531, 6.158, 6.149], [4.725, 1.619, 3.183], [0.77, 1.775, 8.476], [0.396, 1.751, 0.111], [7.312, 2.024, 10.02], [9.868, 0.274, 5.565], [5.209, 0.682, 0.34], [10.012, 2.459, 2.006], [3.373, 7.142, 1.093], [8.012, 6.929, 8.145], [7.652, 6.14, 10.885], [9.393, 2.546, 7.12], [1.14, 0.254, 6.554], [8.366, 8.648, 10.104], [5.195, 5.593, 6.107], [3.832, 8.608, 6.093], [5.334, 2.857, 8.06], [5.844, 7.272, 3.984], [3.817, 0.386, 6.171], [5.093, 9.961, 2.766], [10.88, 11.038, 2.727], [0.633, 1.955, 4.319], [3.297, 0.59, 8.879], [5.373, 8.371, 10.965], [10.077, 3.683, 10.101], [0.731, 6.451, 3.082], [2.503, 10.826, 3.532], [10.738, 7.206, 8.555], [5.226, 3.417, 0.056], [2.949, 9.957, 0.602], [7.669, 4.059, 8.476], [8.0, 6.06, 5.158], [5.94, 10.041, 5.8], [1.408, 3.734, 2.484], [2.994, 3.068, 9.393], [10.946, 9.86, 8.25], [10.051, 8.68, 1.954], [5.778, 0.408, 8.633], [5.841, 8.722, 8.329], [7.925, 0.655, 3.658], [8.048, 3.617, 0.816], [6.984, 1.697, 5.925], [2.87, 3.21, 6.313], [0.851, 4.834, 8.564], [2.745, 6.706, 9.309], [3.507, 8.125, 3.515], [1.26, 8.357, 10.733], [9.77, 0.599, 9.691], [10.09, 4.489, 4.127], [8.312, 0.499, 0.985], [10.396, 6.597, 0.191], [8.683, 8.941, 6.532], [7.419, 8.996, 1.509], [0.668, 8.977, 4.83], [5.513, 5.65, 9.438], [8.307, 9.283, 4.153], [3.019, 9.286, 8.685], [3.636, 4.911, 3.79], [5.698, 5.95, 1.857], [1.427, 4.848, 0.078], [2.617, 1.688, 1.222]], "Zr": [[5.142, 7.919, 2.006], [4.146, 9.952, 4.571]]}}, "run_times": ["melt and quench on the learned potential PET-MAD-S 1.6 (with VASP's single points, to correct its pressure), 6 runs (98 to 101 atoms): 5,364 to 8,869 s each on 4 vCPUs (AMD EPYC, Intel Xeon).", "r²SCAN+rVV10 relaxation in VASP, 6 runs (98 to 101 atoms): 555 to 10,649 s each on 16 vCPUs (AMD EPYC, Intel Xeon).", "r²SCAN response to a field in VASP, 4 runs (98 to 101 atoms): 1,913 to 5,750 s each on 16 vCPUs (AMD EPYC, Intel Xeon).", "r²SCAN+rVV10 force constants in VASP, 4 runs (98 to 101 atoms): 1,807 to 2,393 s each on 16 vCPUs (AMD EPYC, Intel Xeon).", "r²SCAN+rVV10 elastic constants in VASP, 6 runs (98 to 101 atoms): 1,647 to 3,402 s each on 16 vCPUs (AMD EPYC, Intel Xeon).", "HSE06 levels in VASP, 4 runs (98 to 101 atoms): 368 to 1,239 s each on 16 vCPUs (AMD EPYC, Intel Xeon).", "r²SCAN optical spectrum in VASP, 4 runs (98 to 101 atoms): 1,174 to 1,324 s each on 16 vCPUs (AMD EPYC, Intel Xeon)."]}